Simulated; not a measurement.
{"formula": "K2N2SO5", "space_group": "Pnma", "property": "spin–orbit splittings at the band edges", "method": {"name": "r²SCAN with spin–orbit coupling", "program": "dft", "known_error": "In our tests on 11 semiconductors with no atom heavier than tellurium, r²SCAN's split-off energies were typically 5% under the measured ones (in Carrier and Wei, arXiv:cond-mat/0403409), while its gaps are usually too narrow, and its spin splittings have had only one test against measurement (Sakano et al., arXiv:1205.3005)."}, "notes": ["The bands, and so the gap, were made self-consistent with spin–orbit coupling, with no atom moved.", "The crystal has an inversion, which with time reversal keeps every level twofold, so no band's spins are split.", "Coordinates of k are in the reciprocal axes of the conventional cell.", "The remaining notes are on the crystal's structure and ground state.", "The gap in r²SCAN is typically 20 to 30% too narrow, by our tests."], "structure": {"cell": {"a": 9.887, "b": 8.058, "c": 7.058}, "sites": [["K", "8d", 0.1901, 0.0124, 0.0562], ["N", "4c", 0.032, 0.25, 0.4046], ["N", "4c", 0.4324, 0.25, 0.2142], ["S", "4c", 0.4936, 0.25, 0.8524], ["O", "4c", 0.1599, 0.25, 0.3631], ["O", "4c", 0.3465, 0.25, 0.8411], ["O", "4c", 0.47, 0.25, 0.3877], ["O", "8d", 0.0562, 0.0987, 0.7154]], "relaxed_in": "r²SCAN", "starting_structure": "a measured one from the Crystallography Open Database"}, "values": {"r²SCAN_gap_without_the_coupling_eV": 3.53, "r²SCAN_gap_with_the_coupling_eV": 3.53, "valence_top_at": "near k = (0.33, 0, 0)", "conduction_bottom_at": "near k = (0, 0.33, 0)", "valence_spin_splitting_meV": 0, "valence_spin_splitting_coefficient_α_eV_Å": 0, "conduction_spin_splitting_meV": 0, "conduction_spin_splitting_coefficient_α_eV_Å": 0}, "ground_state": {"method": "r²SCAN", "program": "dft", "energy_above_hull_meV_per_atom": 306, "magnetic_order": "none"}, "notes_on_the_results": {"notes": ["Without the coupling, neither edge is a threefold level that lies clear of the other bands, so no split-off energy is given."]}, "run_times": {"this_property": ["r²SCAN+SOC single point with band energies (40 atoms, 24 k-points, with a search for the band edges over many further k-points): 71 s on 16 vCPUs (Intel Xeon)."]}}